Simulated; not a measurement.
{"formula": "CuMg6ZnO8", "space_group": "P4/mmm", "property": "surface energy and work function", "of": {"face": "(0 0 1)", "terminations": ["CuMgO2, with Mg2O2 at 2.09 Å beneath it as cut", "Mg2O2, with MgZnO2 at 2.11 Å beneath it as cut"]}, "method": {"name": "r²SCAN on a slab", "program": "dft", "known_error": "In our r²SCAN tests on four faces of Fe and Ni, work functions were 0.25 to 1.0 eV too low, and Fe's mean surface energy matched measurement; other magnets' are untested."}, "notes": ["The slab was started in the crystal's magnetic order, and no other was tried at the face.", "The surface stress is rough: in our test on one face of a metal, it went from 0.8 to 1.9 N/m with the mesh and the thickness.", "The moments are sizes, for each element's outermost atoms, however deep those lie. Each is within a sphere whose radius is about 0.4 of its atom's shortest bond, so a change in that bond at the face changes the value by that alone.", "The cut breaks 16.8 Mg–O (2.08 to 2.10 Å) and 5.6 Cu–O (2.08 Å) bonds per nm², for the two new faces together.", "The slab's two sides differ, so its energy and stress are their means, and any pair of numbers is in the order of the terminations.", "The slab is bare and stoichiometric. A learned potential (PET-OMat) chose its cut and starting positions, from which r²SCAN relaxed it, with its middle held. A reconstruction may have been missed, and no other thickness was tried.", "The remaining notes are on the crystal's structure and ground state.", "Without a U, r²SCAN can turn an insulating oxide or halide with moments into a metal.", "r²SCAN can give a metal moments that are too large, or that the real one lacks, and can choose the wrong order."], "caution": "The crystal's structure or ground state is in some doubt; see the notes after the results.", "structure": {"cell": {"a": 4.22, "c": 8.397}, "sites": [["Cu", "1a", 0, 0, 0], ["Mg", "1c", 0.5, 0.5, 0], ["Mg", "1d", 0.5, 0.5, 0.5], ["Mg", "4i", 0, 0.5, 0.248], ["Zn", "1b", 0, 0, 0.5], ["O", "2e", 0, 0.5, 0.5], ["O", "2f", 0, 0.5, 0], ["O", "2g", 0, 0, 0.2481], ["O", "2h", 0.5, 0.5, 0.25]], "relaxed_in": "r²SCAN", "starting_structure": "a calculated one from the Materials Project", "slab": {"atoms": 32, "thickness_A": 16.8, "surface_cell": {"a": 4.22, "b": 4.22, "gamma": 90.0}}}, "values": {"mean_surface_energy_J_per_m2": 1.01, "work_function_eV": [4.49, 3.24], "mean_tensile_surface_stress_averaged_over_directions_N_per_m": 4.7, "outer_atoms_move_out_from_slab_middle_A": [{"Cu": 0.1, "Mg": 0.01, "O": 0.04}, {"O": 0.03, "Mg": -0.04}], "moment_within_spheres_of_topmost_atoms_μB": [{"Cu": 0.38}, {"Cu": 0.64}], "their_moment_within_spheres_in_the_crystal_μB": [{"Cu": 0.63}, {"Cu": 0.63}]}, "ground_state": {"method": "r²SCAN", "program": "dft", "energy_above_hull_meV_per_atom": 30, "magnetic_order": "antiferromagnetic", "kind_of_order_is_decided_in_this_method": false}, "notes_on_the_results": {"notes": ["Another cut of this face gives 1.02 J/m², as the mean of its two sides.", "The remaining notes are on the crystal's structure and ground state.", "Learned potentials relaxed some other structures of this formula and put them higher, and DFT didn't calculate them, so one may still be lower.", "The magnetic order is undecided, since the lowest states are too close to rank with confidence.", "The Cu ions lie on a symmetry axis and, by a rough count from the net moment, may have their d level partly filled, and no run started from a Jahn–Teller distortion that alternates from ion to ion. So r²SCAN could have missed a gap that needs such a distortion, or an order of the orbitals or charges.", "The ground state's Fermi level lies about 1.2 eV below a gap of about 1.1 eV, with 2 holes between them for every 32 atoms."]}, "run_times": {"this_property": ["The learned potential PET-OMat, first guess at the structure, which DFT may not use (32 atoms): 15 s on 4 vCPUs (Intel Xeon).", "The learned potential PET-OMat, screening and relaxations of candidate slabs, 4 runs: from 42 s (at most 96 atoms, 4 faces) to 3.0 min (at most 161 atoms, 5 faces) on 16 vCPUs (Intel Xeon), summing to 5.6 min.", "r²SCAN relaxation in a fixed cell, 5 runs (spin-polarised, cell with vacuum): from 50 s (32 atoms, 81 k-points, 4 steps) to 6.8 min (96 atoms, 18 k-points, 5 steps) on 16 vCPUs (Intel Xeon), summing to 15 min.", "r²SCAN single point, 8 runs (spin-polarised): from 41 s (32 atoms, 676 k-points) to 4.7 min (96 atoms, 39 k-points, cell with vacuum) on 16 vCPUs, summing to 17 min.", "Together these used 10 vCPU-hours.", "These runs were for 5 cuts of its faces together."]}}